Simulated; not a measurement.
{"formula": "ZrSnSe4", "space_group": "Imm2", "property": "refractive index and optical absorption", "method": {"name": "r²SCAN+rVV10 by independent particles, moved to HSE06's gap, without excitons, local fields, phonons or spin–orbit coupling", "program": "dft", "known_error": "In our tests on 54 crystals with direct gaps over 1.2 eV, it missed the refractive index measured below the gap by 3% on average, while Abbe numbers were about a quarter too high, and absorption near the edge was often only half the measured."}, "notes": ["Local fields would lower the index and the absorption most for light polarised perpendicular to its layers. In our tests on four layered semiconductors, that index less the one within the layers was 0.2 to 0.6 too high, so a large birefringence may be half the real one, and a small one many times too small or of the wrong sign.", "Coordinates of k are in the reciprocal axes of the conventional cell."], "caution": "Some of these results are doubtful; see the notes after them.", "structure": {"cell": {"a": 3.801, "b": 5.611, "c": 14.906}, "sites": [["Zr", "2a", 0, 0, 0], ["Sn", "2a", 0, 0, 0.317], ["Se", "2b", 0, 0.5, 0.3698], ["Se", "2b", 0, 0.5, 0.946], ["Se", "4d", 0, 0.2901, 0.6108]], "relaxed_in": "r²SCAN+rVV10", "starting_structure": "a calculated one, made by putting other elements into a structure from the Materials Project or the Crystallography Open Database and relaxing it with the learned potential PET-OMat"}, "values": {"refractive_index_at_long_wavelengths": 3.18, "electronic_permittivity": 10.1, "refractive_index_at_589_nm": 3.59, "refractive_index_at_589_nm_by_polarisation": {"along a": 3.44, "along b": 4.16, "along c": 3.1}, "birefringence_at_long_wavelengths": 0.432, "birefringence_at_589_nm": 1.062, "abbe_number": null, "onset_of_direct_absorption_at_1_per_μm_eV": 1.44, "onset_above_band_gap_eV": 0.55, "onset_of_direct_absorption_at_10_per_μm_eV": 2.0, "direct_absorption_at_589_nm_per_μm": 12, "efficiency_of_an_ideal_solar_cell_0.5_μm_thick_by_direct_absorption_percent": 17.9}, "ground_state": {"method": "r²SCAN+rVV10", "program": "dft", "energy_above_hull_meV_per_atom": 58, "magnetic_order": "none"}, "notes_on_the_results": {"notes": ["Every transition is moved up by 0.34 eV, which makes the least direct gap 1.28 eV, as in HSE06. The band gap in HSE06 is 0.89 eV, and without phonons nothing is absorbed between the two.", "The transition across r²SCAN+rVV10's least direct gap, at a point near k = (0, 0.08, 1), is weak: its Kane energy 2|p|²/m is 0.23 eV, as a mean over polarisations (0.00 along a, 0.00 along b and 0.69 along c). The first transition at that point whose mean Kane energy is 1 eV or more lies 1.69 eV higher.", "Some polarisation reaches 1 per μm at 1.30 eV, and at 1.82 eV all of them do, a spread of 0.52 eV. By axis, it is first reached at 1.82 eV along a, 1.47 eV along b and 1.30 eV along c.", "Up to 8 eV, the mean ε₂, smoothed, has peaks of 16 at 3.9 eV, 14 at 4.7 eV and 10 at 5.8 eV.", "Light of 589 nm lies above the direct gap, so the index there is the real part of a complex one, which we haven't tested and which can change fast with the wavelength. The mean index doesn't rise from 656 nm to 486, where it is 3.75 and 3.69, so it has no Abbe number.", "Sunlight (AM1.5G) offers 52.1 mA/cm² above the band gap of 0.89 eV, of which a film 500 nm thick on a mirror, with no reflection at its front, absorbs 32.9 by direct transitions. With only the radiative loss of a perfect absorber with that gap, a film's efficiency would be 17.9%. With so indirect a gap a real film also absorbs with a phonon's help, as silicon does, and could be far more efficient.", "Spin–orbit coupling, which is left out, narrows the least direct gap by 0.07 eV, and may move the onsets by as much.", "The onsets share the error of HSE06's gap. In our tests on 27 semiconductors to which it gave under 1 eV, HSE06 missed the measured gap by 0.2 eV on average.", "The remaining notes are on the crystal's structure and ground state.", "In r²SCAN+rVV10, a gap as narrow as this crystal's is often half the real one, or less."]}, "run_times": {"this_property": ["HSE06 single point with band energies (6 atoms, 135 k-points, bands at 13 k-points): 34 s on 16 vCPUs (AMD EPYC).", "r²SCAN+rVV10 single point with independent-particle optics, 2 runs (6 atoms, 240 k-points): 34 s (1 k-point for the optics, 15 empty bands) and 5.7 min (35 empty bands) on 4 vCPUs (AMD EPYC).", "Together these used 34 vCPU-minutes."]}}